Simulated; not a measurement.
{"formula": "Sr4CaFe2O6S2", "space_group": "P-4m2", "property": "band gap and magnetic moments under pressure", "method": {"name": "r²SCAN, from cells of slightly less and more volume with the shape and atoms relaxed, at 0 K", "program": "dft", "known_error": "In our tests of r²SCAN on nine mostly stiff crystals without moments, the gap's dE/d ln V was on average 1.0 eV from the measured one and its dE/dP 7 meV per GPa, though a soft crystal's error per GPa can be many times that, and those tests say nothing of a magnet's slopes."}, "notes": ["The remaining notes are on the crystal's structure and ground state.", "r²SCAN can choose the wrong magnetic order, or give one to a crystal that really has none."], "caution": "The crystal's structure or ground state is in some doubt; see the notes after the results.", "structure": {"cell": {"a": 3.898, "c": 16.733}, "sites": [["Sr", "2g", 0, 0.5, 0.2047], ["Sr", "2g", 0, 0.5, 0.4173], ["Ca", "1a", 0, 0, 0], ["Fe", "2g", 0, 0.5, 0.6775], ["O", "2e", 0, 0, 0.3021], ["O", "2f", 0.5, 0.5, 0.3023], ["O", "2g", 0, 0.5, 0.5643], ["S", "2g", 0, 0.5, 0.8877]], "relaxed_in": "r²SCAN", "starting_structure": "a calculated one from the Alexandria database"}, "values": {"gap_slope_with_pressure_meV_per_GPa": -17.1, "gap_slope_with_log_volume_eV": 1.46, "least_direct_gap_slope_with_log_volume_eV": 1.27, "log_moment_slope_with_log_volume": 0.17, "hydrostatic_bulk_modulus_GPa": 85.7}, "ground_state": {"method": "r²SCAN", "program": "dft", "energy_above_hull_meV_per_atom": 61, "band_gap_eV": 2.0, "magnetic_order": "antiferromagnetic"}, "notes_on_the_results": {"notes": ["With 2% less and more volume (steps of 0.02 in ln V), and the shape and atoms relaxed, in the same magnetic order, the pressure changes by +1.79 and −1.64 GPa, which is a bulk modulus of 85.7 GPa. Each 1% of volume changes a by 0.30% and c by 0.41%.", "The r²SCAN gap changes by −31 meV when squeezed and by +28 meV when stretched, so dE/d ln V is 1.46 eV and dE/dP is −17.1 meV per GPa.", "The least direct gap changes by −26 meV when squeezed and by +24 meV when stretched, so its dE/d ln V is 1.27 eV and its dE/dP is −14.8 meV per GPa.", "The integral of the spin density's size, which is 0.59 μB per atom, changes by −0.35% when squeezed and by +0.33% when stretched, so d ln m/d ln V is 0.17.", "The remaining notes are on the crystal's structure and ground state.", "Without a U, the gap in r²SCAN of a compound with moments on an open d shell can be several times too narrow."]}, "run_times": {"this_property": ["r²SCAN relaxation in a fixed cell, 6 runs (30 atoms, 100 k-points, spin-polarised): from 72 s (2 steps) to 1.7 min (3 steps) on 16 vCPUs (Intel Xeon), summing to 9.0 min.", "r²SCAN single point with band energies, 3 runs (30 atoms, 100 k-points, bands at 34 k-points, spin-polarised): 79 to 84 s each on 16 vCPUs (Intel Xeon), summing to 4.1 min.", "Together these used 3.5 vCPU-hours."]}}